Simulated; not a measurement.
{"film": "amorphous In–Ga–Zn oxide (In:Ga:Zn = 3:1:1)", "defect": "an oxygen vacancy", "series": "Oxygen vacancies in amorphous In–Ga–Zn oxide (In:Ga:Zn = 3:1:1), from site to site", "method": "Plane-wave PAW DFT in our DFT code, at the one k-point (¼, ¼, ¼) and at the film's own fixed lattice. r²SCAN found the structures, with the middle of a smooth cutoff at 330 eV in the searches and then at 540 eV. HSE06, DD-PBE0 and HISS are single points at those structures, at 510 eV. DD-PBE0 has 1/ε∞ = 0.26 of exact exchange, by the film's calculated ε∞, and HISS is a double range-separated hybrid. An even number of electrons was relaxed without spin, and then tested for a lower magnetic state in r²SCAN, but in the hybrids only at saddles with a narrow gap. \"HSE06, relaxed\" is no single point, but has each structure converged again in HSE06. At each charge DFT relaxed starting structures about the site, and for a full shell that stayed there a learned potential proposed more. The lowest form at the site was taken, which needn't be the lowest in the cell. Where hops were searched, it then settled, step by step, into any lower minimum that it reaches with its electrons kept, either over less than 0.2 eV or, if that minimum is no hop away, by a way no higher than its lowest hop. Values are for the settled form unless they say otherwise. A vacancy lies at that O site of the perfect film which is left over when all O are matched to those by the least movement, so it can move while trapped electrons stay on some of the same metals. An ionised one often settles at another site, and its main level then includes that move. Annealing, which wasn't done, would let an ionised one find lower sites and the glass close up further about it, and so raise its levels. A formation energy has the Fermi level at the conduction edge, counts O from ½O₂ and H from ½H₂ at rest, and has Kumagai and Oba's correction for a charge's images. A level (q/q′) is the Fermi level at which those charges tie. Levels are counted from the same method's conduction edge in the perfect cell, with its atoms at rest, so a negative one is in the gap and a positive one in the band. That edge is at Γ, from a 2×2×2 mesh. Electrons that spread over more than a quarter of the atoms are the band's, and give no value. Atoms' shares and charges, lengths and harmonic wavenumbers are r²SCAN's. A free energy adds the ideal gas and three modes for each atom that comes or goes, and no other change in the film's vibrations or edges. To see whether the glass itself had relaxed, each full shell's form was undone, with any missing O put back in the best of up to 25 holes. A form one hop away wasn't, and may include such a gain. It's the end of one of the lowest few hops, and others may end lower. In, Ga and Zn count as bonded to O within 2.65, 2.35 and 2.5 Å, and to H within 2.45, 2.2 and 2.25. A bond to O is broken or made if it passes that by 0.15 Å on both sides. Coordinates are in Å from the O, the vacant site, the H or the middle of two H.", "film's_making": "The film is modelled by 8 cubic, periodic and stoichiometric cells of 168 atoms, with no surface and no hydrogen of their own. A learned potential cooled each from a melt, at 10 K/ps from 1,900 to 700 K, at no pressure. r²SCAN relaxed the cells to zero pressure, though a cube keeps a shear stress of about 1 GPa, and aged them: it put a vacancy (neutral, and +2) or a proton at each O, or a hydride beside each metal atom, relaxed, undid that and relaxed again, and kept any form that was over 0.04 eV lower with no O–O or metal–metal bond. A wider search can still find lower ones. A sputtered or ALD film isn't made so, and its structure may differ.", "known_errors": "At 34 sites r²SCAN's search was repeated with twice the effort and another seed. Of their 60 forms, 49 kept their energy within 0.05 eV. Seven came out lower, by up to 0.4 eV (about 30% of r²SCAN's gap), and four higher, by up to 0.75. Forms in five compositions were relaxed again in cells eight times as large, in r²SCAN at the lower cutoff and with no new search. Some bare vacancies then gave their electrons to the band, and fell by 0.4 to 1.5 eV (30% of r²SCAN's gap or more), so the small cell can hold forms that a film wouldn't. They were all three neutral ones whose filled level lay within 0.3 eV of the conduction edge, three of 13 from there to 0.7, and seven of nine at +1 within 0.6, but none of 13 deeper forms. With electrons kept at the defect, 39 levels moved by 0.05 eV (root mean square; 4% of that gap), and 81 formation energies by 0.06, but 20 others, in which more than five atoms move over 0.5 Å, by 0.18 (15%). At the same structures, 16 r²SCAN levels differed in VASP by 0.04 eV, and 40 formation energies by 0.07 (root mean squares; 3 and 5% of the gap). From each method's conduction edge, 29 levels lay on average 0.57 eV higher in r²SCAN than in the RPA with G₀W₀'s edge, and 0.40 higher in HSE06 (19 and 14% of G₀W₀'s gap). DD-PBE0's and HISS's differed from the RPA's by 2 and 5% of it (root mean squares), though their gaps are 17% wider. Where the ionised vacancy barely stays at its site, how far it settles depends on the search. ", "lab_check": "We found no measured thermodynamic level or formation energy of this defect in an amorphous film, so those and their trends with composition are unchecked. In crystalline ZnO, each method makes the vacancy deep, with no stable +1 charge, as is observed. Its filled level's depth there was 32% (1.0 eV) less than its absorption peak's energy in HSE06, which misses our bar of 0.8 eV, and 9 to 11% less in DD-PBE0 and HISS. With no bar set, 53 neutral vacancies' filled levels in amorphous InGaZnO₄ were compared with the mean optical depths of states in two sorts of transistor, which were put down to vacancies only by comparison with DFT. On average HSE06's were 17 and 31% too shallow, DD-PBE0's 36 and 13% too deep, and HISS's within 15%. HSE06's gap of amorphous InGaZnO₄ is 21% under measured ones, and DD-PBE0's and HISS's are 8 to 9% over.", "cell": {"atoms": "In42 Ga14 Zn14 O98", "side_Å": 12.91, "film's_density_g/cm³": 6.27}, "site": "cell 2, site 160 (In3), an O that was chosen at random, apart from its cell's others", "that_O_in_the_perfect_film": {"its_metals_(and_how_many_O_each_has)": "In at 2.07 Å (5 O), In at 2.07 Å (5 O), In at 2.08 Å (6 O)", "Bader_charge_e": -1.25, "electron's_potential_energy_over_the_mean_at_O_eV": -0.14, "atoms_within_3.5_Å_xyz": "O 0.00 0.00 0.00; In -0.86 0.54 1.80; In -0.42 -1.86 -0.82; In 2.03 0.17 -0.43; O 1.54 -1.83 -1.56; O 0.56 -0.90 2.66; O -2.02 2.06 0.69; O 1.59 1.00 -2.45; O -0.84 -1.15 -2.76; O -2.21 -2.52 -0.01; O 3.17 -0.10 1.41; O 0.87 3.32 0.51; O -3.04 0.29 -1.65; Ga -1.74 0.40 -2.99"}, "cell's_gap_eV": {"r²SCAN": 1.07, "HSE06": 2.12, "DD-PBE0": 2.9, "HISS": 3.01, "HSE06, relaxed": 2.19}, "calculated_static_permittivity_in_the_correction": 13.9, "charges": [{"charge": "+2", "starting_structures": "25, of which 13 went to another place or bonding", "has_settled_at_another_O_site": {"its_metals_(and_how_many_O_each_has)": "In at 2.06 Å (6 O), In at 2.15 Å (5 O), In at 2.19 Å (5 O)", "Bader_charge_e": -1.26, "electron's_potential_energy_over_the_mean_at_O_eV": 0.52}, "from_the_chosen_site_Å": 2.86, "film's_change": {"furthest_move": "O by 2.26 Å", "move_over_0.5_Å": "6 O and 1 In", "bonds_broken": "5 In–O and 1 Zn–O", "bonds_made": "7 In–O"}, "atoms_within_3.5_Å_xyz": "O 1.03 -0.94 1.04; In 1.78 1.02 0.81; In -1.08 -1.55 1.18; O -0.47 0.62 -2.09; O -2.48 -0.12 0.16; In -1.99 1.56 -0.96; O -1.23 -0.06 2.67; O -1.12 2.80 0.52; O 2.70 0.85 -1.19; In 1.42 1.04 -2.94; O -2.11 -2.78 -0.22", "formation_energy_eV": {"r²SCAN": 2.15, "HSE06": 2.46, "DD-PBE0": 3.17, "HISS": 3.74, "HSE06, relaxed": 2.53}, "of_which_the_images'_correction_in_r²SCAN_eV": 0.35, "a_lower_form_one_hop_away": {"hop": "the vacancy moves", "barrier_in_r²SCAN_eV": 0.29, "formation_energy_eV": {"r²SCAN": 1.63, "HSE06": 1.75, "DD-PBE0": 2.45, "HISS": 2.88, "HSE06, relaxed": 1.81}}, "formation_energy_at_the_chosen_site,_before_it_settles_eV": {"r²SCAN": 3.29, "HSE06": 3.65, "DD-PBE0": 4.37, "HISS": 4.96, "HSE06, relaxed": 3.69}}, {"charge": "+1", "starting_structures": "2, of which 1 gave electrons to the conduction band", "trapped_electrons": {"of_the_highest_filled_level": "In with 4 O has 16% (and gains 0.32 e), In with 4 O has 11% (and gains 0.25 e), In with 5 O has 10% (and gains 0.21 e)", "closest_of_those_metals": "In–In at 3.26 Å, against 3.21 in the perfect film"}, "film's_change": {"furthest_move": "O by 0.18 Å"}, "trapped_electrons'_Kohn–Sham_level_eV": {"r²SCAN": -0.78, "HSE06": -1.29, "DD-PBE0": -2.02, "HISS": -1.84, "HSE06, relaxed": -1.2}, "formation_energy_eV": {"r²SCAN": 3.89, "HSE06": 3.98, "DD-PBE0": 4.36, "HISS": 4.86, "HSE06, relaxed": 4.0}, "of_which_the_images'_correction_in_r²SCAN_eV": 0.11}, {"charge": "0", "starting_structures": "24", "trapped_electrons": {"of_the_highest_filled_level": "In with 4 O has 14% (and gains 0.51 e), In with 4 O has 11% (and gains 0.40 e), In with 5 O has 9% (and gains 0.33 e)", "closest_of_those_metals": "In–In at 3.05 Å, against 3.21 in the perfect film"}, "film's_change": {"furthest_move": "In by 0.19 Å"}, "atoms_within_3.5_Å_xyz": "In -0.44 -1.73 -0.69; In -0.81 0.46 1.67; In 1.97 0.13 -0.37; O 1.53 -1.81 -1.52; O 0.59 -0.93 2.60; O -1.99 2.02 0.61; O 1.51 0.98 -2.37; O -0.83 -1.12 -2.69; O -2.25 -2.53 -0.01; O 3.15 -0.11 1.42; O 0.86 3.31 0.49; O -3.05 0.28 -1.68", "trapped_electrons'_Kohn–Sham_level_eV": {"r²SCAN": -0.79, "HSE06": -1.36, "DD-PBE0": -2.08, "HISS": -1.9, "HSE06, relaxed": -1.35}, "formation_energy_eV": {"r²SCAN": 3.41, "HSE06": 3.29, "DD-PBE0": 3.33, "HISS": 3.85, "HSE06, relaxed": 3.28}, "a_lower_form_one_hop_away": {"hop": "the vacancy moves", "barrier_in_r²SCAN_eV": 2.36, "formation_energy_eV": {"r²SCAN": 3.21, "HSE06": 2.94, "DD-PBE0": 2.96, "HISS": 3.28, "HSE06, relaxed": 2.95}}}], "level_(+2/0)_from_the_conduction_edge_eV": {"r²SCAN": 0.63, "HSE06": 0.41, "DD-PBE0": 0.08, "HISS": 0.05, "HSE06, relaxed": 0.37}, "that_level_with_the_lower_forms_one_hop_away_eV": {"r²SCAN": 0.79, "HSE06": 0.6, "DD-PBE0": 0.26, "HISS": 0.2, "HSE06, relaxed": 0.57}, "stable_charge_at_the_conduction_edge,_before_any_hop": {"r²SCAN": "+2", "HSE06": "+2", "DD-PBE0": "+2", "HISS": "+2", "HSE06, relaxed": "+2"}, "those_methods_agree_on_it": true, "levels_with_every_charge_at_the_chosen_site_eV": {"(+2/0)": {"r²SCAN": 0.06, "HSE06": -0.18, "DD-PBE0": -0.52, "HISS": -0.56, "HSE06, relaxed": -0.2}, "(+2/+1)": {"r²SCAN": 0.6, "HSE06": 0.33, "DD-PBE0": -0.01, "HISS": -0.1, "HSE06, relaxed": 0.32}, "(+1/0)": {"r²SCAN": -0.48, "HSE06": -0.69, "DD-PBE0": -1.03, "HISS": -1.02, "HSE06, relaxed": -0.72}}, "correlation_energy_U_there,_the_second_electron's_level_less_the_first's_eV": {"r²SCAN": -1.08, "HSE06": -1.03, "DD-PBE0": -1.02, "HISS": -0.92, "HSE06, relaxed": -1.04}, "notes": ["At charge +2, the film doesn't go back once the defect is undone, but in r²SCAN stays 0.20 eV over where it began.", "At charge +1, the program warns of unconfirmed_state in HSE06, DD-PBE0, HISS and relaxed HSE06."], "note_on_the_runs": "A run of rough relaxations has up to four, with the time of all and the steps of the longest.", "run_times": ["rough r²SCAN relaxations of a search, in our DFT code, 31 runs (167 to 168 atoms): 56 to 671 s each on 8 vCPUs (AMD EPYC, Intel Xeon).", "relaxations with a learned potential, and not DFT, 2 runs (167 atoms): 6 s each on one shared H100.", "r²SCAN relaxation and single point, in our DFT code, 5 runs (167 to 168 atoms): 173 to 685 s each on 8 vCPUs (AMD EPYC, Intel Xeon).", "single points in HSE06, DD-PBE0, HISS, with the search for lower states, in our DFT code, 5 runs (167 to 168 atoms): 40 to 170 s each on one H200.", "HSE06 relaxation and single point, in our DFT code, 5 runs (167 to 168 atoms): 20 to 62 s each on one H200.", "the molecule O₂ in each method, in our DFT code (2 atoms): 46 s on one H200.", "r²SCAN force constants by finite differences, in our DFT code (168 atoms): 250 s on 8 vCPUs (AMD EPYC).", "rough r²SCAN relaxations of a search, in our DFT code (168 atoms): 108 s on 4 vCPUs (AMD EPYC).", "r²SCAN relaxation and single point, in our DFT code (168 atoms): 20 s on one H200.", "single points in r²SCAN, HSE06, DD-PBE0, HISS, with the search for lower states, in our DFT code (168 atoms): 138 s on one H200.", "single points in HSE06, with the search for lower states, in our DFT code (168 atoms): 41 s on one H200."]}